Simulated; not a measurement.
{"material": "rutile TiO₂ with 2 Al for Ti and 1 O vacancy in 8 formula units, in the lowest arrangement found, as a (001) film at +2% biaxial strain", "wanted": "its permittivity, soft modes and gap, as a capacitor's dielectric", "series": ["rutile TiO₂ with 2 Al for Ti and 1 O vacancy in 8 formula units, in the lowest arrangement found, as a (hkl) film at +2% biaxial strain: the film's plane changes", "rutile TiO₂ with n times 2 Al for Ti and 1 O vacancy, in the lowest arrangement found, as a (001) film at +2% biaxial strain: the share changes", "rutile TiO₂ with 2 Al for Ti and 1 O vacancy in 8 formula units, in the lowest arrangement found, as a (001) film under biaxial strain: the strain changes", "rutile TiO₂ with 2 M for Ti and 1 O vacancy in 8 formula units, in the lowest arrangement found, as a (001) film at +2% biaxial strain: M changes"], "method": "Plane-wave PAW DFT in VASP 6.6.1 (a patched build, r10), at 0 K and without spin, in a neutral periodic cell, Ti₆Al₂O₁₅. It has a cutoff of 600 eV, mostly the GW potentials, a correction for Pulay stress, and 16 k-points, moved a quarter of a step off Γ. The learned potential PET-MAD relaxed all 16 distinct arrangements of the added and missing atoms, and the film keeps the stress-free cell's. It then searched for distortions from 33 shaken starts, and PBEsol relaxed its lowest minimum. The arrangements had two searches, of which the second and longer favoured symmetric ones, and replaced the first only if PBEsol put it 3 meV per formula unit lower. As the cell repeats, its added Al atoms form endless sheets of sites under 4.7 Å apart. Each functional relaxed the atoms and the lattice itself, and went on downhill wherever a vibration at Γ was unstable, alone or with a strain, whose stiffness was taken from the learned potential. So only distortions with this cell's period were tried. The film is a bulk cell with no surfaces, which can stretch and shear out of its plane. Its strain is counted from the stress-free cell's lattice in the same functional, with the shear that its dopants' order gives it, and is positive in tension. Force constants are by central differences: along all 66 directions in PBEsol, and along the soft and polar ones (8 in r²SCAN+rVV10 and 9 in the LDA) in the others, with PBEsol's between the rest. Optical permittivities and Born charges are by perturbation theory, which VASP doesn't have for meta-GGAs. So each permittivity that is labelled r²SCAN+rVV10 has that functional's structure and forces, but PBEsol's optical part and Born charges on that structure. For fields of 1 MV/cm, the atoms are relaxed at fixed strain under the field's forces on their zero-field Born charges, with the symmetry that the field leaves. Gaps are on a finer mesh through Γ. A hybrid's is for the r²SCAN+rVV10 structure, as PBEsol's gap there plus the hybrid's change from it on a coarse mesh. The dielectric-dependent hybrid is PBE0 with its share of exact exchange set to 1 over PBEsol's mean optical permittivity there.", "definitions": "Permittivities are relative and at fixed strain, for one domain with classical ions at 0 K, and have no part from moving walls, hopping defects or carriers. a, b and c are the conventional axes of the ideal rutile structure, as this cell deforms them. Where it shears them, values along a, b and c are along the three perpendicular directions that lie nearest to them. A mean is a third of the trace. A numerical range is for every force constant being 0.1 eV/Å² stiffer or softer, and a permittivity is given as over a value where a direction that carries a dipole is too flat to resolve. The permittivity between two fields is the change in electric displacement over the change in field, each applied to the relaxed cell. An axis's soft mode is the lowest transverse vibration that gives at least a tenth of the ions' permittivity along it, or else the one that gives most. Where several give about a tenth, a slight change in the forces can change which that is. Even with no strain, a film's plane can split equal vibrations, and so their share. A negative frequency is an imaginary one. A polar distortion is one that allows a polarisation which the ions on their ideal sites wouldn't, and may be only a dopant's off-centring. Shifts are from the nearest ideal sites, less the anions' mean shift. Their polarisation has no part from the electrons, and includes that of the atoms that move around a dopant or vacancy, which isn't ferroelectricity. Space groups hold within 0.012 Å, and coordinations are Hoppe's effective ones. A cell's framework is the bonds of the cations on Ti's sites, up to 1.3 times each one's mean length. The cell counts as its phase while it keeps most of the ideal framework's bonds, gains few others, and keeps roughly its shape, so it may be tilted, distorted, or rebuilt around a dopant.", "known_errors": ["Against measurements, where the first method is judged by marks that were set beforehand. In these checks alone, a cell with any polar distortion counts as having a 1/ε of 0, since none of the measured crystals is ferroelectric.", "1/ε of rutile, anatase, SnO₂ and GeO₂ at room temperature, in r²SCAN+rVV10, PBEsol and the LDA: 7 values are off by a mean 27%, 31% and 21%, or with signs −23%, −31% and −19% (mark 20%). That misses.", "1/ε of rutile, titanates and BaZrO₃ under 50 K, in r²SCAN+rVV10, PBEsol and the LDA: 6 values are off by a mean 32%, 49% and 31%, or with signs −27%, −49% and −2.7% (mark 20%). That misses.", "1/ε between undoped oxides or their axes, in r²SCAN+rVV10, PBEsol and the LDA: 20 changes are off by 23%, 24% and 26% of their mean size (mark 50%); the sign is right in 20, 20 and 20 of 20 (mark 80%). That passes. Scored again afterwards, with each polar cell's own permittivity: 20 changes are off by 24%, 26% and 26% of their mean size; the sign is right in 20, 19 and 20 of 20.", "1/ε with doping or alloying, in rutile, perovskites and MgO, where Al in rutile has only a sign, in r²SCAN+rVV10, PBEsol and the LDA: 7 changes are off by 132%, 122% and 136% of their mean size (mark 50%); the sign is right in 8, 5 and 7 of 10 (mark 80%). That misses. Scored again afterwards, with each polar cell's own permittivity: 7 changes are off by 62%, 72% and 63% of their mean size; the sign is right in 8, 6 and 7 of 10.", "Anatase's soft mode under strain, with no measurement on strained rutile, in r²SCAN+rVV10, PBEsol and the LDA: 3 changes are off by 113%, 121% and 62% of their mean size (mark 50%); the sign is right in 3, 3 and 3 of 3 (mark 100%). That misses.", "SrTiO₃'s permittivity between ±1 MV/cm at room temperature, from a fit that is probably extrapolated, and which of two directions in rutile a field lowers more, in r²SCAN+rVV10, PBEsol and the LDA: 1 value is off by 39%, 54% and 17%, or with signs 39%, 54% and 17% (mark 30%); the sign is right in 1, 1 and 1 of 1 (mark 100%). That misses.", "Undoped oxides' soft modes at room temperature, in r²SCAN+rVV10, PBEsol and the LDA: 11 values are off by a mean 17%, 27% and 15%, or with signs −14%, −27% and −9% (mark 15%). That misses.", "Lattice constants from rutile to RuO₂, IrO₂ and SnO₂, in r²SCAN+rVV10, PBEsol and the LDA: 6 changes are off by 10%, 17% and 16% of their mean size (mark 20%); the sign is right in 6, 6 and 6 of 6 (mark 100%). That passes.", "Undoped oxides' lattice constants at room temperature, in r²SCAN+rVV10, PBEsol and the LDA: 12 values are off by a mean 0.2%, 0.3% and 1.2%, or with signs −0.2%, −0.3% and −1.2% (mark 0.5%). That passes.", "Undoped oxides' optical permittivity, which for the first method is PBEsol's on its structure, in r²SCAN+rVV10, PBEsol and the LDA: 7 values are off by a mean 15%, 16% and 15%, or with signs 15%, 16% and 15% (mark 10%). That misses.", "Undoped oxides' gaps, mostly optical ones, in HSE06, the dielectric-dependent hybrid, r²SCAN+rVV10, PBEsol and the LDA: 18 values are off by a mean 8%, 6%, 29%, 42% and 40%, or with signs −2.6%, 3.0%, −29%, −42% and −40% (mark 10%); 11 changes are off by 38%, 20%, 38%, 48% and 43% of their mean size (mark 50%); the sign is right in 10, 11, 10, 9 and 10 of 11 (mark 80%). That passes.", "Undoped rutile TiO₂ is much too soft here. Its permittivity in r²SCAN+rVV10 is about 270 along a and 440 along c, against a measured 90 and 167 at room temperature, and 115 and 251 at 4 K (Samara and Peercy). So it probably turns polar too readily with strain or dopants. In PBEsol even the stress-free crystal distorts, by its vibration at (½, ½, ¼), which the real one doesn't.", "A ferroelectric cell's permittivity is that of one frozen domain. So a dopant or strain that makes it more polar can lower it here, and yet raise it at room temperature, by bringing the Curie point nearer. No such permittivity has a check against measurements.", "A finer k-mesh moved a soft mode's force constant by up to 0.1 eV/Å² in rutile, anatase and SrTiO₃, which is about 3% of a permittivity of 100, and 30% of one of 1,000. Equivalent axes can differ by as much. Four cases were repeated whole on finer meshes, which moved their gaps by under 1%.", "In the first 63 repeats in Quantum ESPRESSO, with other potentials, PBEsol's 1/ε differed by a median 3%. Soft crystals differed more: KTaO₃'s permittivity was about 330 here and 2,500 there, and BaO's 109 and 75.", "A doped cell is one arrangement, and not an average over them. So the arrangement, and the cell's shape, can decide the sign of a change, and of a trend with the share.", "The learned potential slightly favours polar forms. Of the first 135 cells that were searched again from another seed, two ended lower, by 1 and 4 meV per formula unit. "], "doubts": ["Some of these results are doubtful; see the notes after them."], "static_permittivity_normal_to_the_film": {"r²SCAN+rVV10": 74.0, "PBEsol": 87.1, "LDA": 74.1}, "static_permittivity_along_a_b_c": {"r²SCAN+rVV10": [28.4, 28.4, 74.0], "PBEsol": [29.0, 29.0, 87.2], "LDA": [29.0, 29.0, 74.2]}, "mean_static_permittivity": {"r²SCAN+rVV10": 43.6, "PBEsol": 48.4, "LDA": 44.1}, "principal_static_permittivities": {"r²SCAN+rVV10": [23.9, 32.4, 74.6], "PBEsol": [22.8, 34.5, 87.9], "LDA": [26.7, 31.0, 74.6]}, "optical_permittivity_along_a_b_c": {"PBEsol on the r²SCAN+rVV10 structure": [5.38, 5.38, 6.45], "PBEsol": [5.31, 5.31, 6.4], "LDA": [5.45, 5.45, 6.5]}, "normal to the film": {"static_permittivity's_numerical_range": {"r²SCAN+rVV10": [72.0, 76.1], "PBEsol": [84.3, 90.2], "LDA": [72.3, 76.2]}, "permittivity_between_fields_of_±1_MV_per_cm": {"r²SCAN+rVV10": 72.1, "PBEsol": 85.2, "LDA": 72.5}, "polarisation_gained_in_each_field_uC_per_cm2": {"r²SCAN+rVV10": [5.99, 6.6], "PBEsol": [6.89, 8.03], "LDA": [6.06, 6.61]}, "energy_stored_in_each_field_J_per_cm3": {"r²SCAN+rVV10": [2.87, 3.28], "PBEsol": [3.3, 4.04], "LDA": [2.94, 3.3]}}, "soft_mode_along_a_b_c_per_cm": {"r²SCAN+rVV10": [268, 268, 134], "PBEsol": [233, 233, 127], "LDA": [265, 265, 134]}, "its_share_of_the_ions'_permittivity": {"r²SCAN+rVV10": [0.16, 0.16, 0.48], "PBEsol": [0.1, 0.1, 0.63], "LDA": [0.15, 0.15, 0.35]}, "the_cell's_lowest_and_highest_optical_vibration_per_cm": {"PBEsol": [90, 848]}, "gap_eV": {"r²SCAN+rVV10": 2.57, "PBEsol": 2.18, "LDA": 2.13, "HSE06": 3.79, "dielectric-dependent hybrid": 3.81}, "dielectric-dependent_hybrid's_share_of_exact_exchange": 0.174, "space_group": {"r²SCAN+rVV10": "Cm, whose arrangement is itself polar", "PBEsol": "Cm, whose arrangement is itself polar", "LDA": "Cm, whose arrangement is itself polar"}, "a_b_c_A": {"r²SCAN+rVV10": [4.625, 4.625, 2.919], "PBEsol": [4.64, 4.64, 2.913], "LDA": [4.594, 4.594, 2.891]}, "angles_deg": {"r²SCAN+rVV10": [89.5, 89.5, 88.3], "PBEsol": [89.5, 89.5, 88.1], "LDA": [89.6, 89.6, 88.3]}, "volume_per_formula_unit_A3": {"r²SCAN+rVV10": 31.2, "PBEsol": 31.33, "LDA": 30.5}, "mean_polar_shift_of_Ti_along_a_b_c_A": {"r²SCAN+rVV10": [-0.051, -0.051, 0.039], "PBEsol": [-0.056, -0.056, 0.043], "LDA": [-0.045, -0.045, 0.039]}, "polarisation_of_the_ions'_shifts_by_formal_charges_uC_per_cm2": {"r²SCAN+rVV10": 14.8, "PBEsol": 16.0, "LDA": 13.7}, "as_a_film": {"normal_along_a_b_c": [0.0, 0.0, 1.0], "mean_stress_in_the_plane_GPa": {"r²SCAN+rVV10": 5.7, "PBEsol": 5.2, "LDA": 5.9}, "energy_over_the_stress-free_cell_meV_per_formula_unit": {"r²SCAN+rVV10": 23.2, "PBEsol": 20.8, "LDA": 23.2}}, "what_explains_them_in_r²SCAN+rVV10": {"by_element": {"Al": {"mean_bond_A": 1.884, "shortest_bond_A": 1.779, "coordination": 5.4, "largest_shift_A": 0.29, "mean_PBEsol_born_charge_along_a_b_c_e": [3.44, 3.44, 3.53]}, "Ti": {"mean_bond_A": 1.931, "shortest_bond_A": 1.74, "coordination": 5.3, "largest_shift_A": 0.46, "mean_PBEsol_born_charge_along_a_b_c_e": [4.97, 4.97, 6.36]}, "O": {"largest_shift_A": 0.28, "mean_PBEsol_born_charge_along_a_b_c_e": [-2.45, -2.45, -3.02]}}, "framework's_bonds": {"ideal": 45, "lost": 0, "new": 0}, "cations_on_the_sites_beside_each_anion_vacancy": ["Al Ti Ti"], "valence_edge": {"over_the_mean_potential_at_the_oxygen_cores_eV": 122.63, "elements'_shares": {"O": 0.97}}, "conduction_edge": {"over_the_mean_potential_at_the_oxygen_cores_eV": 125.2, "elements'_shares": {"Ti": 0.89, "O": 0.09}}}, "changes": {"from": "rutile TiO₂ with 2 Al for Ti and 1 O vacancy in 8 formula units, in the lowest arrangement found, as a (001) film at 0% biaxial strain", "1000 over the static permittivity normal to the film": {"r²SCAN+rVV10": -1.4, "PBEsol": -1.4, "LDA": -1.4, "methods_agree_on_the_sign": "yes"}, "1000 over the mean static permittivity": {"r²SCAN+rVV10": -0.9, "PBEsol": -1.4, "LDA": -0.4, "methods_agree_on_the_sign": "too close to tell"}, "the permittivity between fields of ±1 MV/cm normal to the film": {"r²SCAN+rVV10": 6.0, "PBEsol": 9.4, "LDA": 6.4, "methods_agree_on_the_sign": "yes"}, "the gap, in eV": {"r²SCAN+rVV10": 0.0, "PBEsol": 0.01, "LDA": -0.01, "HSE06": -0.01, "dielectric-dependent hybrid": 0.03, "methods_agree_on_the_sign": "too close to tell"}}, "r²SCAN+rVV10_structure": {"cell_A": [[4.694, 4.694, 0.035], [4.555, -4.555, 0.0], [-4.654, -0.099, -5.855]], "fractional_positions": {"Al": "0.3714 0.8679 0.7359; 0.8739 0.3952 0.7904", "Ti": "0.1051 0.6317 0.2634; 0.3257 0.2529 0.5057; 0.5828 0.1022 0.2043; 0.9786 0.9983 0.9965; 0.7327 0.7515 0.5030; 0.4650 0.4952 0.9904", "O": "0.3732 0.1745 0.7390; 0.3732 0.5645 0.7390; 0.0596 0.7527 0.5054; 0.4514 0.7527 0.5054; 0.1360 0.3207 0.2608; 0.1360 0.9401 0.2608; 0.1879 0.4952 0.9905; 0.8791 0.0799 0.7563; 0.8791 0.6763 0.7563; 0.6062 0.2555 0.5110; 0.6252 0.4255 0.2511; 0.2957 0.9897 0.9794; 0.6865 0.9953 0.9906; 0.6252 0.8256 0.2511; 0.8056 0.5069 0.0137"}}, "notes_on_the_results": {"doubts": ["In PBEsol the cell is polar, so its permittivity may be a frozen ferroelectric's, and far from that at room temperature."]}, "run_times": ["a search with the learned potential PET-MAD, 2 runs (23 atoms): 43 to 105 s each on 16 vCPUs (Intel Xeon).", "a search with the learned potential PET-MAD (23 atoms): 110 s on 32 vCPUs (Intel Xeon).", "PBEsol relaxation in VASP, 9 runs (23 atoms): 138 to 295 s each on 16 vCPUs (AMD EPYC, Intel Xeon).", "PBEsol forces on displaced atoms in VASP, 12 runs (23 atoms): 615 to 1,400 s each on 16 vCPUs (AMD EPYC, Intel Xeon).", "r²SCAN+rVV10 relaxation in VASP, 2 runs (23 atoms): 830 to 969 s each on 16 vCPUs (AMD EPYC).", "PBEsol permittivity and Born charges by perturbation theory in VASP, 3 runs (23 atoms): 810 to 1,410 s each on 16 vCPUs (AMD EPYC).", "r²SCAN+rVV10 forces on displaced atoms in VASP, 9 runs (23 atoms): 281 to 821 s each on 16 vCPUs (AMD EPYC).", "r²SCAN+rVV10 relaxation under constant forces in VASP, 2 runs (23 atoms): 1,088 to 1,211 s each on 16 vCPUs (AMD EPYC).", "r²SCAN+rVV10 levels on a fine mesh in VASP (23 atoms): 385 s on 16 vCPUs (AMD EPYC).", "PBEsol relaxation under constant forces in VASP, 2 runs (23 atoms): 210 to 363 s each on 16 vCPUs (AMD EPYC, Intel Xeon).", "PBEsol levels on a fine mesh in VASP, 3 runs (23 atoms): 230 to 278 s each on 16 vCPUs (AMD EPYC).", "LDA relaxation in VASP, 2 runs (23 atoms): 231 to 313 s each on 16 vCPUs (AMD EPYC, Intel Xeon).", "LDA forces on displaced atoms in VASP, 4 runs (23 atoms): 158 to 824 s each on 16 vCPUs (AMD EPYC).", "LDA permittivity and Born charges by perturbation theory in VASP (23 atoms): 808 s on 16 vCPUs (AMD EPYC).", "LDA relaxation under constant forces in VASP, 2 runs (23 atoms): 191 to 232 s each on 16 vCPUs (AMD EPYC, Intel Xeon).", "LDA levels on a fine mesh in VASP (23 atoms): 180 s on 16 vCPUs (AMD EPYC).", "HSE06 single point in VASP, 2 runs (23 atoms): 455 to 457 s each on 32 vCPUs (AMD EPYC).", "dielectric-dependent hybrid single point in VASP (23 atoms): 488 s on 32 vCPUs (AMD EPYC)."]}